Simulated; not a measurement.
{"series": "Responses to fields and strains: HfO2 with n Ca on cation sites and n Mo on cation sites, in a cell of 32 formula units, stress-free", "what_changes": "the number n", "about": "These values are gathered from the members' own records, and the series may have further members that aren't given here. A pair of members is compared in the methods that have both. The methods disagree on it if two put it in opposite orders, each by more than any stated margin, and it's otherwise too close to tell if one is within that margin. Signs are counted likewise. A percentage is null where the mean size is within the margin. Agreement between methods doesn't show that they're right.", "quantities": [{"quantity": "the polar phase's mean static permittivity", "methods_and_checks": ["DFT, for one domain at 0 K, from structures that the learned potential PET-MAD proposed. Each functional has its own relaxations. Against measurements, the static permittivity of stress-free cells in r²SCAN+rVV10 had errors of −31 to +145% (8 values) in HfO2 and its alloys and −11 to +27% (6 values) in ZrO2 and its alloys."], "members": [{"member": "n = 0 (Hf32O64)", "r²SCAN+rVV10": 20.9, "r²SCAN": 21.6, "PBEsol": 22.3, "LDA": 21.1, "HSE06": 20.8}, {"member": "n = 1 (Hf30CaMoO64)", "r²SCAN+rVV10": 22.2, "r²SCAN": 23.2, "PBEsol": 23.7, "LDA": 22.2, "HSE06": 22.6}, {"member": "n = 2 (Hf28Ca2Mo2O64)", "r²SCAN+rVV10": 23.4, "r²SCAN": 24.5, "PBEsol": 25.0, "LDA": 23.2, "HSE06": 24.2}], "agreement": {"margin": 0.2, "all methods": {"on_each_member's_sign": {"agree": 3, "disagree": 0}, "on_each_pair's_order": {"agree": 3, "disagree": 0}}, "r²SCAN against r²SCAN+rVV10": {"on_each_member's_sign": {"agree": 3, "disagree": 0}, "on_each_pair's_order": {"agree": 3, "disagree": 0}, "mean_difference": 0.933, "mean_absolute_difference_as_percent_of_the_mean_size": 4.2, "mean_absolute_difference_in_changes_between_members_as_percent_of_their_mean_size": 16.0}, "PBEsol against r²SCAN+rVV10": {"on_each_member's_sign": {"agree": 3, "disagree": 0}, "on_each_pair's_order": {"agree": 3, "disagree": 0}, "mean_difference": 1.5, "mean_absolute_difference_as_percent_of_the_mean_size": 6.8, "mean_absolute_difference_in_changes_between_members_as_percent_of_their_mean_size": 8.0}, "LDA against r²SCAN+rVV10": {"on_each_member's_sign": {"agree": 3, "disagree": 0}, "on_each_pair's_order": {"agree": 3, "disagree": 0}, "mean_difference": 0.0, "mean_absolute_difference_as_percent_of_the_mean_size": 0.6, "mean_absolute_difference_in_changes_between_members_as_percent_of_their_mean_size": 16.0}, "HSE06 against r²SCAN+rVV10": {"on_each_member's_sign": {"agree": 3, "disagree": 0}, "on_each_pair's_order": {"agree": 3, "disagree": 0}, "mean_difference": 0.367, "mean_absolute_difference_as_percent_of_the_mean_size": 2.0, "mean_absolute_difference_in_changes_between_members_as_percent_of_their_mean_size": 36.0}}}, {"quantity": "the polar phase's e33, in C/m²", "methods_and_checks": ["DFT, for one domain at 0 K, from structures that the learned potential PET-MAD proposed. Each functional has its own relaxations. Signs are for an axis along the polarisation, as counted from the fluorite structure. This quantity wasn't checked against measurements in HfO2 or ZrO2."], "members": [{"member": "n = 0 (Hf32O64)", "r²SCAN+rVV10": -1.4, "r²SCAN": -1.27, "PBEsol": -1.34, "LDA": -1.47, "HSE06": -1.3}, {"member": "n = 1 (Hf30CaMoO64)", "r²SCAN+rVV10": -1.47, "r²SCAN": -1.44, "PBEsol": -1.39, "LDA": -1.48, "HSE06": -1.59}, {"member": "n = 2 (Hf28Ca2Mo2O64)", "r²SCAN+rVV10": -1.57, "r²SCAN": -1.56, "PBEsol": -1.49, "LDA": -1.55, "HSE06": -1.75}], "agreement": {"margin": 0.015, "all methods": {"on_each_member's_sign": {"agree": 3, "disagree": 0}, "on_each_pair's_order": {"agree": 2, "disagree": 0, "too_close_to_tell": 1}}, "r²SCAN against r²SCAN+rVV10": {"on_each_member's_sign": {"agree": 3, "disagree": 0}, "on_each_pair's_order": {"agree": 3, "disagree": 0}, "mean_difference": 0.0567, "mean_absolute_difference_as_percent_of_the_mean_size": 3.8, "mean_absolute_difference_in_changes_between_members_as_percent_of_their_mean_size": 70.6}, "PBEsol against r²SCAN+rVV10": {"on_each_member's_sign": {"agree": 3, "disagree": 0}, "on_each_pair's_order": {"agree": 3, "disagree": 0}, "mean_difference": 0.0733, "mean_absolute_difference_as_percent_of_the_mean_size": 5.0, "mean_absolute_difference_in_changes_between_members_as_percent_of_their_mean_size": 11.8}, "LDA against r²SCAN+rVV10": {"on_each_member's_sign": {"agree": 3, "disagree": 0}, "on_each_pair's_order": {"agree": 2, "disagree": 0, "too_close_to_tell": 1}, "mean_difference": -0.02, "mean_absolute_difference_as_percent_of_the_mean_size": 2.3, "mean_absolute_difference_in_changes_between_members_as_percent_of_their_mean_size": 52.9}, "HSE06 against r²SCAN+rVV10": {"on_each_member's_sign": {"agree": 3, "disagree": 0}, "on_each_pair's_order": {"agree": 3, "disagree": 0}, "mean_difference": -0.0667, "mean_absolute_difference_as_percent_of_the_mean_size": 9.0, "mean_absolute_difference_in_changes_between_members_as_percent_of_their_mean_size": 164.7}}}, {"quantity": "the polar phase's d33 with its plane clamped, in pm/V", "methods_and_checks": ["DFT, for one domain at 0 K, from structures that the learned potential PET-MAD proposed. Each functional has its own relaxations. Signs are for an axis along the polarisation, as counted from the fluorite structure. This quantity wasn't checked against measurements in HfO2 or ZrO2."], "members": [{"member": "n = 0 (Hf32O64)", "r²SCAN+rVV10": -3.42, "r²SCAN": -3.1, "PBEsol": -3.42, "LDA": -3.64, "HSE06": -3.11}, {"member": "n = 1 (Hf30CaMoO64)", "r²SCAN+rVV10": -3.79, "r²SCAN": -3.72, "PBEsol": -3.76, "LDA": -3.84, "HSE06": -4.1}, {"member": "n = 2 (Hf28Ca2Mo2O64)", "r²SCAN+rVV10": -4.25, "r²SCAN": -4.24, "PBEsol": -4.21, "LDA": -4.19, "HSE06": -4.76}], "agreement": {"margin": 0.05, "all methods": {"on_each_member's_sign": {"agree": 3, "disagree": 0}, "on_each_pair's_order": {"agree": 3, "disagree": 0}}, "r²SCAN against r²SCAN+rVV10": {"on_each_member's_sign": {"agree": 3, "disagree": 0}, "on_each_pair's_order": {"agree": 3, "disagree": 0}, "mean_difference": 0.133, "mean_absolute_difference_as_percent_of_the_mean_size": 3.5, "mean_absolute_difference_in_changes_between_members_as_percent_of_their_mean_size": 37.3}, "PBEsol against r²SCAN+rVV10": {"on_each_member's_sign": {"agree": 3, "disagree": 0}, "on_each_pair's_order": {"agree": 3, "disagree": 0}, "mean_difference": 0.0233, "mean_absolute_difference_as_percent_of_the_mean_size": 0.6, "mean_absolute_difference_in_changes_between_members_as_percent_of_their_mean_size": 4.8}, "LDA against r²SCAN+rVV10": {"on_each_member's_sign": {"agree": 3, "disagree": 0}, "on_each_pair's_order": {"agree": 3, "disagree": 0}, "mean_difference": -0.07, "mean_absolute_difference_as_percent_of_the_mean_size": 2.9, "mean_absolute_difference_in_changes_between_members_as_percent_of_their_mean_size": 33.7}, "HSE06 against r²SCAN+rVV10": {"on_each_member's_sign": {"agree": 3, "disagree": 0}, "on_each_pair's_order": {"agree": 3, "disagree": 0}, "mean_difference": -0.17, "mean_absolute_difference_as_percent_of_the_mean_size": 9.9, "mean_absolute_difference_in_changes_between_members_as_percent_of_their_mean_size": 98.8}}}, {"quantity": "the tetragonal phase's mean static permittivity", "methods_and_checks": ["DFT, for one domain at 0 K, from structures that the learned potential PET-MAD proposed. Each functional has its own relaxations. Against measurements, the static permittivity of stress-free cells in r²SCAN+rVV10 had errors of −31 to +145% (8 values) in HfO2 and its alloys and −11 to +27% (6 values) in ZrO2 and its alloys."], "members": [{"member": "n = 0 (Hf32O64)", "r²SCAN+rVV10": 79.6, "r²SCAN": 122.1, "PBEsol": 85.4, "LDA": 56.2, "HSE06": 81.3}, {"member": "n = 1 (Hf30CaMoO64)", "note": "In r²SCAN, PBEsol and HSE06 the tetragonal cell has distorted with the cell's own period, and only 70 to 77% of the Hf and Zr that could have eight bonds keep them. That can halve its permittivity. The other methods are in a less distorted form. The tetragonal phase's ions don't respond linearly to fields of ±1 MV/cm in r²SCAN+rVV10, so its linear values may hold only for much smaller ones.", "r²SCAN+rVV10": 45.2, "r²SCAN": 47.2, "PBEsol": 47.9, "LDA": 45.5, "HSE06": 44.1}, {"member": "n = 2 (Hf28Ca2Mo2O64)", "note": "In every method the tetragonal cell has distorted with the cell's own period, and only 43 to 54% of the Hf and Zr that could have eight bonds keep them. That can halve its permittivity. In r²SCAN+rVV10 the tetragonal cell would deform if it were wholly free, so its permittivity is only that of a held cell. The other methods weren't tested for that.", "PBEsol": 32.7, "LDA": 29.0, "HSE06": 29.4}]}, {"quantity": "the monoclinic phase's mean static permittivity", "methods_and_checks": ["DFT, for one domain at 0 K, from structures that the learned potential PET-MAD proposed. Each functional has its own relaxations. Against measurements, the static permittivity of stress-free cells in r²SCAN+rVV10 had errors of −31 to +145% (8 values) in HfO2 and its alloys and −11 to +27% (6 values) in ZrO2 and its alloys."], "members": [{"member": "n = 0 (Hf32O64)", "r²SCAN+rVV10": 17.3, "r²SCAN": 17.6, "PBEsol": 18.2, "LDA": 17.5, "HSE06": 17.0}, {"member": "n = 1 (Hf30CaMoO64)", "r²SCAN+rVV10": 18.1, "r²SCAN": 18.5, "PBEsol": 19.1, "LDA": 18.2, "HSE06": 17.9}, {"member": "n = 2 (Hf28Ca2Mo2O64)", "r²SCAN+rVV10": 19.2, "r²SCAN": 19.8, "PBEsol": 20.3, "LDA": 19.2, "HSE06": 19.4}], "agreement": {"margin": 0.2, "all methods": {"on_each_member's_sign": {"agree": 3, "disagree": 0}, "on_each_pair's_order": {"agree": 3, "disagree": 0}}, "r²SCAN against r²SCAN+rVV10": {"on_each_member's_sign": {"agree": 3, "disagree": 0}, "on_each_pair's_order": {"agree": 3, "disagree": 0}, "mean_difference": 0.433, "mean_absolute_difference_as_percent_of_the_mean_size": 2.4, "mean_absolute_difference_in_changes_between_members_as_percent_of_their_mean_size": 15.8}, "PBEsol against r²SCAN+rVV10": {"on_each_member's_sign": {"agree": 3, "disagree": 0}, "on_each_pair's_order": {"agree": 3, "disagree": 0}, "mean_difference": 1.0, "mean_absolute_difference_as_percent_of_the_mean_size": 5.5, "mean_absolute_difference_in_changes_between_members_as_percent_of_their_mean_size": 10.5}, "LDA against r²SCAN+rVV10": {"on_each_member's_sign": {"agree": 3, "disagree": 0}, "on_each_pair's_order": {"agree": 3, "disagree": 0}, "mean_difference": 0.1, "mean_absolute_difference_as_percent_of_the_mean_size": 0.5, "mean_absolute_difference_in_changes_between_members_as_percent_of_their_mean_size": 10.5}, "HSE06 against r²SCAN+rVV10": {"on_each_member's_sign": {"agree": 3, "disagree": 0}, "on_each_pair's_order": {"agree": 3, "disagree": 0}, "mean_difference": -0.1, "mean_absolute_difference_as_percent_of_the_mean_size": 1.3, "mean_absolute_difference_in_changes_between_members_as_percent_of_their_mean_size": 26.3}}}]}